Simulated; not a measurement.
{"series": "decomposition of an adsorbed fragment, as a guest atom changes (reaction: GeH₃* → GeH₂* + H*; crystal: Si; face: (001)-2×1; cover of the other sites: none; other atom's group: H; at the two atoms of one dimer (Si–GeH₃ and Si–H))", "what_changes": "a guest atom", "about": "These values are gathered from the members' own records, and the series may have further members that aren't given here. A pair of members is compared in the methods that have both. The methods disagree on it if two put it in opposite orders, each by more than any stated margin, and it's otherwise too close to tell if one is within that margin. Signs are counted likewise. A percentage is null where the mean size is within the margin. Agreement between methods doesn't show that they're right.", "quantities": [{"quantity": "the barrier from the lowest earlier minimum on the surface to the saddle, in eV", "methods_and_checks": ["Plane-wave PAW DFT on slabs in the DFT code, with no zero-point terms. A learned potential proposed the structures, r²SCAN+rVV10 converged them, and any other method is a single point on those. This sort of step missed our check against measurements. Against a barrier that we estimated from the measured lifetime of SiH₃ on Si(001) and an assumed prefactor, with zero-point terms added and the lowest of our mechanisms, r²SCAN+rVV10 was 0.34 eV too low (36% of its size). On the same structures the error was 0.34 eV (37%) in HSE06-D3(BJ), 0.53 eV (56%) in rev-vdW-DF2, 0.40 eV (43%) in RPBE. RPBE has no dispersion term, so can put a state that dispersion binds, as it does a large adsorbed molecule, far too high. The methods' agreement is therefore also counted without it."], "members": [{"member": "none", "note": "Its own record says why its value may be off, so it's left out here."}, {"member": "with one C atom in the nearest like top site that isn't bonded to the site", "note": "Its own record lists a doubt. In one of its states a bare dimer is flat, and the methods disagree on what that costs.", "r²SCAN+rVV10": 0.71, "HSE06-D3(BJ)": 0.86, "rev-vdW-DF2": 0.86, "RPBE": 0.97}, {"member": "with one C atom just under the site", "note": "Other bonds changed too, so its value isn't this step's."}, {"member": "with one Ge atom in the nearest like top site that isn't bonded to the site", "note": "Its own record lists a doubt. In one of its states a bare dimer is flat, and the methods disagree on what that costs.", "r²SCAN+rVV10": 0.65, "HSE06-D3(BJ)": 0.79, "rev-vdW-DF2": 0.76, "RPBE": 0.86}, {"member": "with one Ge atom just under the site", "note": "Its own record lists a doubt. In one of its states a bare dimer is flat, and the methods disagree on what that costs.", "r²SCAN+rVV10": 0.63, "HSE06-D3(BJ)": 0.75, "rev-vdW-DF2": 0.73, "RPBE": 0.77}, {"member": "with one P atom in the nearest like top site that isn't bonded to the site", "note": "Its own record lists a doubt. In one of its states a bare dimer is flat, and the methods disagree on what that costs. The program warned of one of its states in HSE06-D3(BJ), rev-vdW-DF2 and RPBE.", "r²SCAN+rVV10": 0.62, "HSE06-D3(BJ)": 0.75, "rev-vdW-DF2": 0.72, "RPBE": 0.83}, {"member": "with one P atom just under the site", "note": "Its own record lists a doubt. In one of its states a bare dimer is flat, and the methods disagree on what that costs.", "r²SCAN+rVV10": 0.63, "HSE06-D3(BJ)": 0.78, "rev-vdW-DF2": 0.74, "RPBE": 0.82}], "agreement": {"margin": 0.03, "all methods but RPBE": {"on_each_member's_sign": {"agree": 5, "disagree": 0}, "on_each_pair's_order": {"agree": 4, "disagree": 0, "too_close_to_tell": 6}}, "all methods": {"on_each_member's_sign": {"agree": 5, "disagree": 0}, "on_each_pair's_order": {"agree": 4, "disagree": 0, "too_close_to_tell": 6}}, "HSE06-D3(BJ) against r²SCAN+rVV10": {"on_each_member's_sign": {"agree": 5, "disagree": 0}, "on_each_pair's_order": {"agree": 4, "disagree": 0, "too_close_to_tell": 6}, "mean_difference": 0.138, "mean_absolute_difference_as_percent_of_the_mean_size": 21.3, "mean_absolute_difference_in_changes_between_members_as_percent_of_their_mean_size": 40.0}, "rev-vdW-DF2 against r²SCAN+rVV10": {"on_each_member's_sign": {"agree": 5, "disagree": 0}, "on_each_pair's_order": {"agree": 4, "disagree": 0, "too_close_to_tell": 6}, "mean_difference": 0.114, "mean_absolute_difference_as_percent_of_the_mean_size": 17.6, "mean_absolute_difference_in_changes_between_members_as_percent_of_their_mean_size": 55.0}, "RPBE against r²SCAN+rVV10": {"on_each_member's_sign": {"agree": 5, "disagree": 0}, "on_each_pair's_order": {"agree": 4, "disagree": 0, "too_close_to_tell": 6}, "mean_difference": 0.202, "mean_absolute_difference_as_percent_of_the_mean_size": 31.2, "mean_absolute_difference_in_changes_between_members_as_percent_of_their_mean_size": 130.0}}}, {"quantity": "the largest rise on the whole way from the reactants to the products, any desorption included, in eV", "methods_and_checks": ["Plane-wave PAW DFT on slabs in the DFT code, with no zero-point terms. A learned potential proposed the structures, r²SCAN+rVV10 converged them, and any other method is a single point on those. This sort of step missed our check against measurements. Against a barrier that we estimated from the measured lifetime of SiH₃ on Si(001) and an assumed prefactor, with zero-point terms added and the lowest of our mechanisms, r²SCAN+rVV10 was 0.34 eV too low (36% of its size). On the same structures the error was 0.34 eV (37%) in HSE06-D3(BJ), 0.53 eV (56%) in rev-vdW-DF2, 0.40 eV (43%) in RPBE. RPBE has no dispersion term, so can put a state that dispersion binds, as it does a large adsorbed molecule, far too high. The methods' agreement is therefore also counted without it."], "members": [{"member": "none", "note": "Its own record says why its value may be off, so it's left out here."}, {"member": "with one C atom in the nearest like top site that isn't bonded to the site", "note": "Its own record lists a doubt. In one of its states a bare dimer is flat, and the methods disagree on what that costs.", "r²SCAN+rVV10": 0.71, "HSE06-D3(BJ)": 0.86, "rev-vdW-DF2": 0.86, "RPBE": 0.97}, {"member": "with one C atom just under the site", "note": "Other bonds changed too, so its value isn't this step's."}, {"member": "with one Ge atom in the nearest like top site that isn't bonded to the site", "note": "Its own record lists a doubt. In one of its states a bare dimer is flat, and the methods disagree on what that costs.", "r²SCAN+rVV10": 0.65, "HSE06-D3(BJ)": 0.79, "rev-vdW-DF2": 0.76, "RPBE": 0.86}, {"member": "with one Ge atom just under the site", "note": "Its own record lists a doubt. In one of its states a bare dimer is flat, and the methods disagree on what that costs.", "r²SCAN+rVV10": 0.63, "HSE06-D3(BJ)": 0.75, "rev-vdW-DF2": 0.73, "RPBE": 0.77}, {"member": "with one P atom in the nearest like top site that isn't bonded to the site", "note": "Its own record lists a doubt. In one of its states a bare dimer is flat, and the methods disagree on what that costs. The program warned of one of its states in HSE06-D3(BJ), rev-vdW-DF2 and RPBE.", "r²SCAN+rVV10": 0.62, "HSE06-D3(BJ)": 0.75, "rev-vdW-DF2": 0.72, "RPBE": 0.83}, {"member": "with one P atom just under the site", "note": "Its own record lists a doubt. In one of its states a bare dimer is flat, and the methods disagree on what that costs.", "r²SCAN+rVV10": 0.63, "HSE06-D3(BJ)": 0.78, "rev-vdW-DF2": 0.74, "RPBE": 0.82}], "agreement": {"margin": 0.03, "all methods but RPBE": {"on_each_member's_sign": {"agree": 5, "disagree": 0}, "on_each_pair's_order": {"agree": 4, "disagree": 0, "too_close_to_tell": 6}}, "all methods": {"on_each_member's_sign": {"agree": 5, "disagree": 0}, "on_each_pair's_order": {"agree": 4, "disagree": 0, "too_close_to_tell": 6}}, "HSE06-D3(BJ) against r²SCAN+rVV10": {"on_each_member's_sign": {"agree": 5, "disagree": 0}, "on_each_pair's_order": {"agree": 4, "disagree": 0, "too_close_to_tell": 6}, "mean_difference": 0.138, "mean_absolute_difference_as_percent_of_the_mean_size": 21.3, "mean_absolute_difference_in_changes_between_members_as_percent_of_their_mean_size": 40.0}, "rev-vdW-DF2 against r²SCAN+rVV10": {"on_each_member's_sign": {"agree": 5, "disagree": 0}, "on_each_pair's_order": {"agree": 4, "disagree": 0, "too_close_to_tell": 6}, "mean_difference": 0.114, "mean_absolute_difference_as_percent_of_the_mean_size": 17.6, "mean_absolute_difference_in_changes_between_members_as_percent_of_their_mean_size": 55.0}, "RPBE against r²SCAN+rVV10": {"on_each_member's_sign": {"agree": 5, "disagree": 0}, "on_each_pair's_order": {"agree": 4, "disagree": 0, "too_close_to_tell": 6}, "mean_difference": 0.202, "mean_absolute_difference_as_percent_of_the_mean_size": 31.2, "mean_absolute_difference_in_changes_between_members_as_percent_of_their_mean_size": 130.0}}}, {"quantity": "the reaction energy, in eV", "methods_and_checks": ["Plane-wave PAW DFT on slabs in the DFT code, with no zero-point terms. A learned potential proposed the structures, r²SCAN+rVV10 converged them, and any other method is a single point on those. This sort of step missed our check against measurements. Against a barrier that we estimated from the measured lifetime of SiH₃ on Si(001) and an assumed prefactor, with zero-point terms added and the lowest of our mechanisms, r²SCAN+rVV10 was 0.34 eV too low (36% of its size). On the same structures the error was 0.34 eV (37%) in HSE06-D3(BJ), 0.53 eV (56%) in rev-vdW-DF2, 0.40 eV (43%) in RPBE. RPBE has no dispersion term, so can put a state that dispersion binds, as it does a large adsorbed molecule, far too high. The methods' agreement is therefore also counted without it."], "members": [{"member": "none", "note": "Its own record lists a doubt.", "r²SCAN+rVV10": -1.05, "HSE06-D3(BJ)": -0.97, "rev-vdW-DF2": -0.94, "RPBE": -0.86}, {"member": "with one C atom in the nearest like top site that isn't bonded to the site", "note": "Its own record lists a doubt. In one of its states a bare dimer is flat, and the methods disagree on what that costs.", "r²SCAN+rVV10": -0.98, "HSE06-D3(BJ)": -0.91, "rev-vdW-DF2": -0.88, "RPBE": -0.77}, {"member": "with one C atom just under the site", "note": "Its own record lists a doubt.", "r²SCAN+rVV10": -1.61, "HSE06-D3(BJ)": -1.59, "rev-vdW-DF2": -1.44, "RPBE": -1.38}, {"member": "with one Ge atom in the nearest like top site that isn't bonded to the site", "note": "Its own record lists a doubt. In one of its states a bare dimer is flat, and the methods disagree on what that costs.", "r²SCAN+rVV10": -1.05, "HSE06-D3(BJ)": -0.97, "rev-vdW-DF2": -0.94, "RPBE": -0.87}, {"member": "with one Ge atom just under the site", "note": "Its own record lists a doubt. In one of its states a bare dimer is flat, and the methods disagree on what that costs.", "r²SCAN+rVV10": -1.09, "HSE06-D3(BJ)": -1.02, "rev-vdW-DF2": -0.99, "RPBE": -0.92}, {"member": "with one P atom in the nearest like top site that isn't bonded to the site", "note": "Its own record lists a doubt. In one of its states a bare dimer is flat, and the methods disagree on what that costs.", "r²SCAN+rVV10": -1.04, "HSE06-D3(BJ)": -0.97, "rev-vdW-DF2": -0.91, "RPBE": -0.84}, {"member": "with one P atom just under the site", "note": "Its own record lists a doubt. In one of its states a bare dimer is flat, and the methods disagree on what that costs.", "r²SCAN+rVV10": -1.28, "HSE06-D3(BJ)": -1.21, "rev-vdW-DF2": -1.15, "RPBE": -1.11}], "agreement": {"margin": 0.03, "all methods but RPBE": {"on_each_member's_sign": {"agree": 7, "disagree": 0}, "on_each_pair's_order": {"agree": 17, "disagree": 0, "too_close_to_tell": 4}}, "all methods": {"on_each_member's_sign": {"agree": 7, "disagree": 0}, "on_each_pair's_order": {"agree": 17, "disagree": 0, "too_close_to_tell": 4}}, "HSE06-D3(BJ) against r²SCAN+rVV10": {"on_each_member's_sign": {"agree": 7, "disagree": 0}, "on_each_pair's_order": {"agree": 18, "disagree": 0, "too_close_to_tell": 3}, "mean_difference": 0.0657, "mean_absolute_difference_as_percent_of_the_mean_size": 5.7, "mean_absolute_difference_in_changes_between_members_as_percent_of_their_mean_size": 8.3}, "rev-vdW-DF2 against r²SCAN+rVV10": {"on_each_member's_sign": {"agree": 7, "disagree": 0}, "on_each_pair's_order": {"agree": 17, "disagree": 0, "too_close_to_tell": 4}, "mean_difference": 0.121, "mean_absolute_difference_as_percent_of_the_mean_size": 10.5, "mean_absolute_difference_in_changes_between_members_as_percent_of_their_mean_size": 12.0}, "RPBE against r²SCAN+rVV10": {"on_each_member's_sign": {"agree": 7, "disagree": 0}, "on_each_pair's_order": {"agree": 18, "disagree": 0, "too_close_to_tell": 3}, "mean_difference": 0.193, "mean_absolute_difference_as_percent_of_the_mean_size": 16.7, "mean_absolute_difference_in_changes_between_members_as_percent_of_their_mean_size": 11.6}}}]}